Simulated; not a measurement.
{"formula": "Zr3Be2B4", "space_group": "C2/m", "property": "relaxed structure and formation energy", "method": {"name": "r²SCAN", "program": "dft", "known_error": "On alloys and other crystals with few anions or none in our tests, it missed measured formation enthalpies by 0.05 eV per atom and volumes by 1.5% on average. Its competing phases and elements may have used any of our builds. Put on one zero, their energies agreed within 0.13 meV per atom in nine of ten, but about one magnetic run in fifty ended in another state."}, "notes": ["A learned potential took the relaxation's first steps, and DFT finished it. No distortion of lower symmetry was looked for, except any that an order of spins or orbitals brings, so the crystal may be unstable against one.", "The hull is built from a list of measured and predicted phases of these elements, in the same method. Most of those were relaxed by a learned potential and then loosely by DFT, which in a few left the potential's cell as it was.", "In our tests the cohesive energies of 22 transition metals missed by 0.4 eV per atom on average, and a compound carries its elements' errors in proportion.", "The states at the Fermi level are averaged over about 0.1 eV.", "A label such as Zr1 counts that element's sites, in the structure's order.", "Our list of phases has no other structure of this formula, so none was compared."], "values": {"formation_energy_eV_per_atom": -0.785, "energy_above_hull_meV_per_atom": 12, "cohesive_energy_eV_per_atom": 6.28, "band_gap_eV": 0.0, "states_at_fermi_level_per_eV_per_atom": 0.29, "unenhanced_sommerfeld_coefficient_mJ_per_K2_per_mol_of_atoms": 0.68, "density_g_per_cm3": 5.52, "volume_Å3_per_atom": 11.19, "magnetic_order": "none", "dimensions_of_bonding": 3, "is_polar": false, "nearest_neighbours_Å": {"B–B": 1.79, "Be–B": 1.95, "Zr–B": 2.55}, "neighbours": {"Zr1": "8 B (2 at 2.58, 4 at 2.61 and 2 at 2.67 Å), 4 Be at 2.60 Å and 8 Zr (6 at 3.31 and 2 at 3.52 Å)", "Zr2": "8 B at 2.55 to 2.68 Å, 4 Be (1 at 2.59, 2 at 2.61 and 1 at 2.62 Å) and 8 Zr at 3.31 to 3.52 Å", "Be": "3 B (2 at 1.95 and 1 at 1.97 Å) and 6 Zr at 2.59 to 2.62 Å [BeB₃ trigonal plane]", "B1": "1 B at 1.79 Å, 2 Be at 1.95 Å and 6 Zr at 2.56 to 2.68 Å", "B2": "2 B at 1.86 Å, 1 Be at 1.97 Å and 6 Zr at 2.55 to 2.62 Å"}, "shortest_distances_of_other_pairs_Å": {"Be–Be": 3.31}, "lowest_mixture_of_other_formulas": [{"formula": "Zr3BeB5", "space_group": "P-62m", "share_of_atoms": 0.8, "formation_energy_eV_per_atom": -0.943, "structure_is_from": "our own calculations"}, {"formula": "ZrBe5", "space_group": "P6/mmm", "share_of_atoms": 0.16, "formation_energy_eV_per_atom": -0.262, "structure_is_from": "the Materials Project"}, {"formula": "Zr", "share_of_atoms": 0.04}], "energy_above_that_mixture_meV_per_atom": 12}, "structure": {"cell": {"a": 9.097, "b": 3.307, "c": 6.766, "beta": 98.17}, "sites": [["Zr", "2a", 0, 0, 0], ["Zr", "4i", 0.3356, 0, 0.3311], ["Be", "4i", 0.3883, 0, 0.7223], ["B", "4i", 0.0522, 0, 0.3977], ["B", "4i", 0.2759, 0, 0.9516]], "relaxed_in": "r²SCAN", "before_relaxation": {"source": "a calculated one from the Alexandria database", "space_group": "C2/m", "cell": {"a": 9.103, "b": 3.313, "c": 6.778, "beta": 98.19}, "sites": [["Zr", "2a", 0, 0, 0], ["Zr", "4i", 0.3359, 0, 0.331], ["Be", "4i", 0.388, 0, 0.7224], ["B", "4i", 0.0525, 0, 0.3978], ["B", "4i", 0.2753, 0, 0.9512]]}}, "notes_on_the_results": {"notes": ["The formation energy is relative to ω-Zr (lower in r²SCAN than its usual form), hcp Be and α-rhombohedral B.", "The relaxed crystal is itself among the listed phases, one from Alexandria.", "No lower state came from starting with parallel spins.", "Its electrons could fill whole bands, but these overlap the next by at least 1.99 eV."]}, "run_times": {"relaxation_and_ground_state": ["The learned potential PET-MAD, first guess at the structure, which DFT may not use (9 atoms): 13 s on 4 vCPUs (AMD EPYC).", "r²SCAN single point, 5 runs (9 atoms): from 7 s to 17 s (both of those: 384 k-points, spin-polarised, light settings) on 4 vCPUs, summing to 60 s.", "r²SCAN relaxation, 2 runs (9 atoms): 19 s (384 k-points, 6 steps) and 49 s (960 k-points, 3 steps) on 4 vCPUs (Intel Xeon).", "r²SCAN single point with band energies (9 atoms, 480 k-points, bands at 598 k-points): 32 s on 4 vCPUs (Intel Xeon Platinum 8375C).", "Together these used 12 vCPU-minutes."]}}